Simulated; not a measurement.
{"formula": "Ca2MgPd3As4", "space_group": "P-4m2", "property": "plasma frequency and Fermi velocity", "method": {"name": "r²SCAN", "program": "The DFT code and BoltzTraP2 26.3.1", "known_error": "In our tests on 28 metals, its plasma frequencies missed the measured ones by 13% in the median and were mostly too high, most of all in the magnets Fe and FeSn, at 1.7 and 2.6 times the measured."}, "notes": ["BoltzTraP2 interpolated the bands from 1734 irreducible k-points. The sums over the Fermi surface are at 300 K, without spin–orbit coupling. The plasma frequency is Drude's, unscreened. All electrons are taken to have one mean free path λ, which isn't calculated. Correlations that make electrons heavier are left out."], "structure": {"cell": {"a": 4.232, "c": 10.941}, "sites": [["Ca", "2g", 0, 0.5, 0.2561], ["Mg", "1a", 0, 0, 0], ["Pd", "1b", 0.5, 0.5, 0], ["Pd", "2g", 0, 0.5, 0.6278], ["As", "1c", 0.5, 0.5, 0.5], ["As", "1d", 0, 0, 0.5], ["As", "2g", 0, 0.5, 0.8541]], "relaxed_in": "r²SCAN", "starting_structure": "a calculated one from the Alexandria database"}, "values": {"plasma_frequency_eV": 3.25, "rms_fermi_velocity_1e5_m_per_s": 4.21, "resistivity_times_mean_free_path_1e-16_ohm_m2": 21.9, "lowest_plasma_frequency_eV": 2.53, "highest_plasma_frequency_eV": 3.55, "resistivity_times_mean_free_path_along_best_axis_1e-16_ohm_m2": 18.7, "resistivity_times_mean_free_path_along_worst_axis_1e-16_ohm_m2": 32.7}, "ground_state": {"method": "r²SCAN", "program": "dft", "energy_above_hull_meV_per_atom": 75, "magnetic_order": "none"}, "notes_on_the_results": {"notes": ["The plasma frequency is 3.55 eV in the ab plane and 2.53 along c, with a root mean square of 3.25. On their own k-mesh, these sums have 0.45 states per eV and atom at the Fermi level.", "The resistivity times λ is 18.7 × 10⁻¹⁶ Ω m² in the ab plane and 32.7 along c, with a harmonic mean of 21.9."]}, "run_times": {"this_property": ["r²SCAN single point with band energies (10 atoms, 256 k-points, bands at 50 k-points): 29 s on 4 vCPUs (AMD EPYC).", "r²SCAN single point with band energies, 9 runs (10 atoms, 256 k-points): from 17 s (bands at 112 k-points) to 47 s (bands at 867 k-points) on 16 vCPUs, summing to 4.7 min.", "BoltzTraP2, band interpolation and Boltzmann transport, 5 runs (10 atoms, 5 bands): from 4 s (50 irreducible k-points) to 22 s (1,734 irreducible k-points) on 4 vCPUs (AMD EPYC), summing to 44 s.", "Together these used 80 vCPU-minutes."]}}